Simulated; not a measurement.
{"formula": "ZrN", "space_group": "Fm-3m", "property": "relaxed structure and ground state", "method": {"name": "r²SCAN+rVV10", "program": "dft", "in_general": "The crystal is relaxed with density functional theory in a plane-wave PAW code, using r²SCAN+rVV10, with spin. That is r²SCAN, a meta-GGA functional, with the nonlocal rVV10 term for dispersion forces. DFT starts from a learned potential's guess (PET-MAD or PET-OMat) where that lies near the starting structure, and from the starting structure too where the guess goes far. A few collinear magnetic orders are tried wherever a moment survives, and the relaxation keeps the starting symmetry unless such an order lowers it. All this is at 0 K, for perfectly ordered crystals, without zero-point energy, spin–orbit coupling or a Hubbard U."}, "values": {"volume_Å3_per_atom": 11.99, "density_g_per_cm3": 7.29, "formation_energy_eV_per_atom": -2.019, "cohesive_energy_eV_per_atom": 7.41, "band_gap_eV": 0.0, "magnetic_order": "none"}, "structure": {"cell": {"a": 4.577}, "sites": [["Zr", "4a", 0, 0, 0], ["N", "4b", 0.5, 0.5, 0.5]], "relaxed_in": "r²SCAN+rVV10", "starting_structure": "a measured one from the Crystallography Open Database", "before_relaxation": {"space_group": "Fm-3m", "cell": {"a": 4.578}, "sites": [["Zr", "4a", 0, 0, 0], ["N", "4b", 0.5, 0.5, 0.5]]}}, "measured": ["Measured at an unlisted temperature: a = 4.578 Å (Monatshefte für Chemie 106, 1137, 1975; COD 1538058). The relaxed volume is 0.1% smaller."], "notes_on_the_results": {"notes": ["Relaxed ZrN: space group Fm-3m, 2 atoms in the primitive cell, 11.99 Å³ per atom, 7.29 g/cm³", "Neighbours: Zr has 6 N at 2.29 Å and 12 Zr at 3.24 Å [ZrN₆ octahedron]. N has 6 Zr at 2.29 Å.", "Formation energy: −2.019 eV per atom, from ω-Zr (space group P6/mmm, lower in r²SCAN+rVV10 than its usual form) and N₂ molecules.", "Cohesive energy: 7.41 eV per atom, from free atoms. The elements' own are Zr 5.98, N 4.80. The calculated values leave out spin–orbit coupling.", "Magnetism: no moments. No lower state came from starting with parallel spins.", "Band gap (r²SCAN+rVV10): none, so it is a metal. The density of states at the Fermi level, averaged over about 0.1 eV, is 0.32 per eV per atom."]}, "run_times": {"this_calculation": ["r²SCAN+rVV10 single point, 4 runs (2 atoms): from 1 s (13×13×13 k-mesh, light settings) to 3 s (13×13×13 k-mesh, spin-polarised, light settings) on 4 vCPUs (AMD EPYC), summing to 7 s.", "r²SCAN+rVV10 relaxation, 2 runs (2 atoms): 5 s (15×15×15 k-mesh, 5 steps) and 5 s (21×21×21 k-mesh, 4 steps) on 4 vCPUs (AMD EPYC).", "r²SCAN+rVV10 single point with band energies (2 atoms, 12×12×12 k-mesh, bands at 256 k-points): 2 s on 4 vCPUs (AMD EPYC).", "Together these used 76 vCPU-seconds."]}}